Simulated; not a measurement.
{"formula": "Zr2(PO4)2(SO4)", "space_group": "Cc", "property": "dielectric response", "method": {"name": "r²SCAN perturbation theory, at 0 K", "program": "dft", "known_error": "In our tests against measurements, in r²SCAN, electronic permittivities under 5, in transition metals' compounds, were typically 10% off (4 crystals), and static ones under 20 were 4% off (85, mostly measured at room temperature)."}, "notes": ["The indices and the reflectance, at normal incidence, hold well below the gap and above the vibrations, and the polarisability is by Clausius and Mossotti's relation. A single permittivity is a mean over directions, and the single index and the reflectance follow from the mean electronic permittivity. The principal indices are listed lowest first, and the birefringence is their spread.", "Tensors have x along a and y in the plane of a and b, and a Born tensor is that of the atom at its site's listed position, with a row for each direction of the field. An element's sites are numbered in the structure's order.", "The listed frequencies are harmonic, at Γ and transverse, with each degenerate set given once. Stability away from Γ wasn't calculated.", "The static permittivity is for a cell that keeps its shape, so it leaves out any part from a piezoelectric strain.", "The remaining notes are on the crystal's structure and ground state.", "The gap in r²SCAN is typically 20 to 30% too narrow, by our tests."], "structure": {"cell": {"a": 15.466, "b": 8.898, "c": 9.216, "beta": 124.3}, "sites": [["Zr", "4a", 0, 0.2393, 0], ["Zr", "4a", 0.2169, 0.2518, 0.6483], ["P", "4a", 0.1085, 0.033, 0.8243], ["P", "4a", 0.2477, 0.3913, 0.3254], ["S", "4a", 0.4648, 0.1057, 0.8234], ["O", "4a", 0.0387, 0.1336, 0.853], ["O", "4a", 0.0355, 0.0635, 0.1614], ["O", "4a", 0.0579, 0.3274, 0.4793], ["O", "4a", 0.1487, 0.3231, 0.1654], ["O", "4a", 0.1763, 0.0676, 0.4838], ["O", "4a", 0.1766, 0.1316, 0.7917], ["O", "4a", 0.248, 0.3662, 0.4901], ["O", "4a", 0.2494, 0.4394, 0.7962], ["O", "4a", 0.3449, 0.3175, 0.3511], ["O", "4a", 0.3729, 0.1762, 0.8057], ["O", "4a", 0.4616, 0.0566, 0.348], ["O", "4a", 0.4633, 0.1311, 0.6653]], "relaxed_in": "r²SCAN", "starting_structure": "a calculated one from the Materials Project"}, "values": {"static_permittivity": 8.12, "electronic_permittivity": 2.78, "ionic_permittivity": 5.33, "refractive_index": 1.67, "principal_refractive_indices": [1.649, 1.676, 1.677], "birefringence": 0.028, "reflectance_below_the_gap": 0.063, "electronic_polarisability_Å3_per_formula_unit": 23.3, "static_permittivity_tensor": [[8.29, 0, -0.03], [0, 8.12, 0], [-0.03, 0, 7.94]], "electronic_permittivity_tensor": [[2.81, 0, -0.02], [0, 2.81, 0], [-0.02, 0, 2.72]], "born_charges_e": [{"site": "Zr1", "mean": 5.56, "tensor": [[5.76, -0.06, 0.19], [0.23, 5.46, 0.06], [0.08, 0, 5.47]]}, {"site": "Zr2", "mean": 5.67, "tensor": [[5.6, 0.25, -0.21], [-0.05, 5.88, 0.1], [-0.28, 0.05, 5.53]]}, {"site": "P1", "mean": 4.52, "tensor": [[4.36, -0.05, -0.55], [0.1, 4.88, -0.04], [-1.21, 0.06, 4.31]]}, {"site": "P2", "mean": 4.55, "tensor": [[4.86, 0.22, 0.15], [0.46, 4.51, -0.36], [0.63, -1.12, 4.3]]}, {"site": "S", "mean": 4.42, "tensor": [[4.68, 0.1, 0.21], [0.18, 4.47, -0.29], [0.65, -0.92, 4.1]]}, {"site": "O1", "mean": -2.22, "tensor": [[-2.88, 1.32, 0.99], [1.35, -2.09, -0.65], [1.34, -0.82, -1.68]]}, {"site": "O2", "mean": -2.07, "tensor": [[-1.1, -0.04, 0.1], [0.02, -2.54, 1.42], [0.12, 1.38, -2.57]]}, {"site": "O3", "mean": -1.82, "tensor": [[-1.91, 0.64, -1.21], [0.59, -1.31, 0.66], [-1.09, 0.57, -2.24]]}, {"site": "O4", "mean": -2.11, "tensor": [[-2.19, -0.72, -1.24], [-0.83, -1.63, -0.82], [-1.21, -0.6, -2.5]]}, {"site": "O5", "mean": -2.06, "tensor": [[-1.12, -0.02, 0.04], [0.01, -2.62, -1.42], [0.12, -1.31, -2.45]]}, {"site": "O6", "mean": -2.22, "tensor": [[-2.8, -1.33, 0.94], [-1.41, -2.22, 0.72], [1.2, 0.8, -1.65]]}, {"site": "O7", "mean": -2.11, "tensor": [[-2.32, -0.67, 1.27], [-0.66, -1.48, 0.75], [1.08, 0.79, -2.52]]}, {"site": "O8", "mean": -2.25, "tensor": [[-1.21, 0.49, 0.16], [0.47, -3.86, -1.19], [0.1, -1.5, -1.69]]}, {"site": "O9", "mean": -2.23, "tensor": [[-3.62, 0.91, -1.09], [0.75, -1.4, 0.36], [-1.31, 0.59, -1.65]]}, {"site": "O10", "mean": -1.98, "tensor": [[-3.23, 0.99, -0.87], [0.93, -1.34, 0.4], [-1.16, 0.6, -1.36]]}, {"site": "O11", "mean": -1.93, "tensor": [[-0.99, 0.32, 0.08], [0.35, -3.49, -0.93], [0.04, -1.19, -1.31]]}, {"site": "O12", "mean": -1.74, "tensor": [[-1.88, -0.5, 1.05], [-0.54, -1.23, 0.64], [0.88, 0.6, -2.1]]}], "infrared_active_frequencies_cm-1": [43, 44, 50, 90, 95, 108, 110, 112, 119, 120, 125, 132, 134, 136, 139, 147, 151, 153, 154, 168, 172, 181, 184, 190, 213, 214, 223, 226, 229, 236, 238, 244, 257, 267, 273, 276, 278, 283, 299, 305, 305, 320, 324, 327, 358, 379, 390, 404, 407, 410, 420, 421, 428, 436, 437, 445, 450, 554, 567, 568, 570, 580, 582, 588, 589, 602, 606, 609, 614, 623, 632, 644, 648, 661, 668, 992, 1002, 1005, 1005, 1008, 1015, 1015, 1020, 1038, 1063, 1069, 1069, 1077, 1078, 1084, 1089, 1093, 1106, 1107, 1139, 1141, 1236, 1251, 1260], "permittivity_that_each_adds": [0.0, 0.0, 0.0, 0.0, 0.0, 0.0, 0.0, 0.0, 0.0, 0.01, 0.0, 0.05, 0.0, 0.02, 0.01, 0.01, 0.07, 0.08, 0.07, 0.0, 0.0, 0.04, 0.0, 0.07, 0.11, 0.03, 0.35, 0.02, 0.1, 0.0, 0.21, 0.01, 0.01, 0.13, 0.01, 0.0, 0.09, 0.65, 0.12, 0.42, 0.62, 0.2, 0.61, 0.06, 0.02, 0.05, 0.02, 0.0, 0.01, 0.0, 0.0, 0.0, 0.0, 0.0, 0.0, 0.0, 0.0, 0.0, 0.0, 0.0, 0.0, 0.0, 0.0, 0.0, 0.0, 0.0, 0.0, 0.0, 0.0, 0.02, 0.0, 0.01, 0.0, 0.0, 0.0, 0.13, 0.0, 0.05, 0.18, 0.2, 0.02, 0.05, 0.04, 0.04, 0.0, 0.0, 0.03, 0.05, 0.0, 0.01, 0.08, 0.0, 0.01, 0.03, 0.01, 0.04, 0.02, 0.0, 0.0], "other_optical_frequencies_cm-1": [], "highest_polar_longitudinal_frequency_cm-1": 1272}, "ground_state": {"method": "r²SCAN", "program": "dft", "energy_above_hull_meV_per_atom": 0, "magnetic_order": "none"}, "notes_on_the_results": {"notes": ["Of the 5.33 that the ions add to the mean permittivity, 0.65 comes from the vibration at 283 cm⁻¹ (kinetic energy 64% O and 31% Zr), 0.62 from that at 305 cm⁻¹ (66% O and 27% Zr) and 0.61 from that at 324 cm⁻¹ (75% O and 23% Zr). The lowest vibration that adds 0.1 or more is at 213 cm⁻¹ (89% O), and adds 0.11. The polar vibrations' mean frequency, weighted by what each adds and taken over inverse squares, is 286 cm⁻¹. That leaves out those under 139 cm⁻¹, which together add only 0.10.", "The lowest optical vibration's kinetic energy is 90% O, and the highest one's 63% O, 23% S and 14% P."]}, "run_times": {"this_property": ["r²SCAN DFPT Γ-point phonons, permittivity and Born charges with their ground state (34 atoms, 24 k-points, further k-points of its own for the field's response): 4.5 min on 16 vCPUs (Intel Xeon)."]}}